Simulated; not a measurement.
{"material": "amorphous Si₇₂La₂₈ oxide", "nominal_atomic_percent": {"La": 9.79, "O": 65.03, "Si": 25.17}, "how_its_cells_were_made": "The learned potential PET-MAD-S 1.6 cooled 6 melts of about 102 atoms (starting temperature 3700 to 4100 K) at 81 to 91 K/ps, with its pressure corrected to DFT's, to 45% of their starting temperature, and then to 300 K in a few ps. VASP, in r²SCAN+rVV10 without spin, then relaxed each glass's atoms and volume at 0 K. Springs kept the hot anions from pairing. So fast a quench leaves more disorder than a real glass has, and the composition may really crystallise or unmix.", "cell": "Number 3 of 6. One cell's values scatter about the glass's.", "atoms_in_the_cell": {"La": 10, "O": 67, "Si": 26}, "structure": {"method": "A learned potential's quench, last relaxed in r²SCAN+rVV10 by our DFT code.", "cubic_cell_side_angstrom": 11.471, "positions_angstrom": {"La": [[10.36, 5.66, 0.36], [7.49, 8.79, 10.34], [0.3, 9.04, 0.07], [1.73, 1.37, 0.07], [4.61, 3.26, 9.63], [5.95, 5.36, 1.65], [3.57, 10.2, 9.52], [9.24, 0.19, 3.31], [3.64, 5.52, 5.38], [9.13, 6.45, 7.44]], "O": [[2.24, 8.44, 1.9], [0.78, 11.26, 6.97], [3.29, 1.77, 2.67], [5.8, 1.75, 3.72], [0.44, 4.15, 3.67], [7.52, 9.64, 1.63], [11.38, 11.36, 11.29], [1.19, 2.23, 7.75], [3.35, 5.44, 9.97], [2.35, 7.06, 8.22], [10.99, 7.17, 8.37], [0.75, 1.63, 2.62], [8.64, 6.07, 9.9], [9.46, 10.02, 10.04], [5.04, 3.26, 1.48], [4.61, 9.66, 1.82], [10.74, 0.74, 8.92], [7.28, 7.79, 8.03], [8.33, 10.04, 4.56], [8.55, 1.82, 4.8], [1.85, 1.01, 4.92], [6.67, 3.47, 5.96], [11.33, 6.22, 5.39], [6.09, 8.73, 3.61], [1.08, 4.63, 8.62], [5.4, 0.64, 1.46], [5.3, 7.65, 6.01], [2.23, 3.36, 10.57], [0.07, 3.55, 1.0], [2.37, 10.88, 2.85], [0.21, 6.94, 1.83], [9.21, 7.9, 0.44], [8.5, 3.51, 10.51], [4.12, 1.05, 10.66], [5.9, 10.55, 10.77], [10.01, 8.29, 5.65], [6.13, 7.63, 1.04], [9.06, 0.98, 10.94], [6.13, 2.27, 8.24], [8.45, 4.88, 1.59], [10.14, 9.93, 1.79], [9.86, 2.92, 2.92], [7.24, 3.86, 3.47], [6.55, 1.72, 10.83], [1.15, 9.08, 9.31], [0.91, 5.92, 10.84], [4.66, 3.87, 4.39], [5.16, 9.34, 8.08], [7.99, 2.27, 1.43], [2.37, 6.35, 3.62], [9.0, 7.9, 3.11], [5.6, 6.22, 3.9], [8.73, 2.5, 7.3], [10.04, 4.08, 5.69], [7.71, 7.42, 5.23], [3.39, 3.85, 7.53], [2.49, 10.4, 0.32], [0.69, 8.32, 3.99], [11.13, 11.04, 4.45], [6.25, 4.86, 10.62], [3.8, 8.05, 10.3], [4.91, 6.65, 8.28], [10.96, 1.76, 5.86], [1.34, 4.24, 6.04], [0.99, 8.37, 6.6], [7.48, 4.54, 8.22], [1.87, 0.41, 9.36]], "Si": [[7.21, 3.07, 7.44], [0.03, 4.63, 5.16], [7.66, 4.79, 9.87], [3.01, 9.85, 1.74], [8.04, 2.14, 11.27], [1.39, 7.37, 2.85], [8.77, 8.53, 4.6], [6.1, 3.18, 4.48], [6.04, 8.92, 2.0], [9.0, 8.82, 1.76], [0.4, 0.44, 5.53], [3.61, 6.88, 9.26], [0.09, 7.86, 5.39], [1.79, 4.85, 10.09], [4.91, 1.92, 2.35], [10.14, 11.46, 10.24], [6.17, 7.49, 4.64], [0.77, 0.76, 8.27], [5.71, 7.93, 7.6], [2.09, 0.92, 3.34], [9.51, 2.47, 5.88], [8.42, 3.51, 2.41], [11.44, 3.11, 2.51], [0.94, 7.93, 8.2], [5.52, 0.54, 11.32], [1.8, 3.68, 7.52]]}}, "density": {"method": "The volume that VASP's r²SCAN+rVV10 gave after the learned potential's quench.", "known_error": "It was 4% from the measured density (root mean square) in 45 oxide glasses and dense films.", "g_per_cm3": 3.51}, "thermal_conductivity": {"method": "Calculated by the harmonic theory of Allen and Feldman, in r²SCAN+rVV10 without spin, by our plane-wave PAW DFT code. That relaxed the cell's atoms again at its volume, to 0.003 eV/Å, and found its force constants by perturbation theory, at 500 eV and Γ. They were interpolated to 4×4×4 wavevectors, with the long-ranged forces of the Born charges. A mode's diffusivity sums its couplings to the others by the heat flux, and we gave that sum's delta function a Gaussian's standard deviation of 1.3 meV, which is four spacings of the lower half of the modes. The modes have Bose–Einstein statistics, and the structure is frozen at every temperature. Anharmonicity, the long free paths of sound waves, any electrons' heat and a film's interfaces are left out.", "known_error": "It usually reads low, and it failed its check on films. For about 55 bulk oxide glasses at room temperature, it gave a median 0.8 of the measured value, and 0.65 to 1.1 for eight in ten. About a quarter of those were measured as diffusivities, which we multiplied by our own heat capacities. For 19 oxide and nitride films the median was 0.8 too, but that range was 0.5 to 1.6, and it predicted the changes between one laboratory's films no better than assuming none. In–Zn and In–Ga–Zn oxides read 0.45 to 0.75, and no oxide of Hf or Zr could be checked. Other temperatures are nearly unchecked, and the cold values can be much lower still, as Si₃N₄'s was at 100 K.", "cautions": ["Some of these results are doubtful; see the notes after them."], "at_300_k_w_per_m_k": 0.675, "along_x_y_and_z_at_300_k_w_per_m_k": [0.745, 0.552, 0.727], "by_temperature_w_per_m_k": {"100 K": 0.367, "150 K": 0.485, "200 K": 0.568, "250 K": 0.629, "300 K": 0.675, "400 K": 0.74, "500 K": 0.781, "600 K": 0.808}, "notes_on_the_results": {"cautions": ["In this cell, some interpolated modes away from Γ are imaginary, and are left out."]}}, "dielectric_response": {"method": "Perturbation theory in r²SCAN+rVV10 by our DFT code, on a shifted 2×2×2 mesh, with the ions' part from the harmonic modes at Γ. One soft mode can dominate that part in a cell.", "known_error": "These weren't themselves checked against measurements. In 356 oxide cells both constants were a median 2% above those of a method in VASP, whose static constant erred by about 25% against measured oxides. That one was 1.6 to 1.8 times too high for five of nine films with much La or Zr, and only 0.4 to 0.6 of the four highest measured constants, those of Nb₂O₅, SrTa₂O₆, LaLuO₃ and a bismuth borate.", "electronic_dielectric_constant": 2.72, "static_dielectric_constant": 9.35, "mean_born_charges_e": {"La": 3.91, "O": -1.85, "Si": 3.25}}, "run_times": ["r²SCAN+rVV10 relaxation, perturbation theory with a field and Allen–Feldman sums in our DFT code (103 atoms): 546 s on 16 vCPUs (AMD EPYC)."]}